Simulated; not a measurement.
{"formula": "BaZnSn4", "space_group": "Cmcm", "property": "plasma frequency and Fermi velocity", "method": {"name": "r²SCAN", "program": "The DFT code and BoltzTraP2 26.3.1", "known_error": "In our tests on 28 metals, its plasma frequencies missed the measured ones by 13% in the median and were mostly too high, most of all in the magnets Fe and FeSn, at 1.7 and 2.6 times the measured."}, "notes": ["BoltzTraP2 interpolated the bands from 14319 irreducible k-points. The sums over the Fermi surface are at 300 K, without spin–orbit coupling. The plasma frequency is Drude's, unscreened. All electrons are taken to have one mean free path λ, which isn't calculated. Correlations that make electrons heavier are left out.", "The remaining notes are on the crystal's structure and ground state.", "r²SCAN puts grey tin, the reference for Sn, about 0.1 eV per atom too far below white tin, the metal (against the real difference in Mehl et al., arXiv:2010.07168). So a metal's formation energy can be about 0.1 eV too high for each Sn atom, as our fit to measured intermetallics also finds, with a wide scatter. That changes its energy above the hull only where elemental Sn is a competing phase."], "structure": {"cell": {"a": 4.452, "b": 23.479, "c": 6.835}, "sites": [["Ba", "4c", 0, 0.3921, 0.25], ["Zn", "4c", 0, 0.1324, 0.25], ["Sn", "4a", 0, 0, 0], ["Sn", "4c", 0, 0.5624, 0.25], ["Sn", "8f", 0, 0.2137, 0.5307]], "relaxed_in": "r²SCAN", "starting_structure": "a calculated one from the Alexandria database"}, "values": {"plasma_frequency_eV": 3.59, "rms_fermi_velocity_1e5_m_per_s": 6.13, "resistivity_times_mean_free_path_1e-16_ohm_m2": 25.5, "lowest_plasma_frequency_eV": 2.02, "highest_plasma_frequency_eV": 4.43, "resistivity_times_mean_free_path_along_best_axis_1e-16_ohm_m2": 16.1, "resistivity_times_mean_free_path_along_worst_axis_1e-16_ohm_m2": 69.9}, "ground_state": {"method": "r²SCAN", "program": "dft", "energy_above_hull_meV_per_atom": 108, "magnetic_order": "none"}, "notes_on_the_results": {"notes": ["The plasma frequency is 4.43 eV along a, 3.86 along c and 2.02 along b, with a root mean square of 3.59. On their own k-mesh, these sums have 0.39 states per eV and atom at the Fermi level.", "The resistivity times λ is 16.1 × 10⁻¹⁶ Ω m² along a, 24.2 along c and 69.9 along b, with a harmonic mean of 25.5."]}, "run_times": {"this_property": ["r²SCAN single point with band energies, 21 runs (12 atoms, 120 k-points): from 13 s (bands at 62 k-points) to 2.7 min (bands at 2,046 k-points) on 16 vCPUs, summing to 21 min.", "BoltzTraP2, band interpolation and Boltzmann transport, 5 runs (12 atoms, 7 bands): from 3 s (62 irreducible k-points) to 19 s (1,900 irreducible k-points) on 4 vCPUs (Intel Xeon), summing to 38 s.", "BoltzTraP2, band interpolation and Boltzmann transport, 2 runs (12 atoms, 7 bands): 74 s (5,015 irreducible k-points) and 15 min (14,319 irreducible k-points) on 32 vCPUs (Intel Xeon).", "Together these used 14 vCPU-hours."]}}